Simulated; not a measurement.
{"material": "GaN with Gd on 16.7% of the cation sites, as a (0001) film at -2% biaxial strain", "series": ["GaN with 8 X on cation sites, in a cell of 48 formula units, as a film at -2% strain: the element X changes", "GaN with n Gd on cation sites, in a cell of 48 formula units, as a film at -2% strain: the number n changes", "GaN with 8 Gd on cation sites, in a cell of 48 formula units, as a film: the strain changes"], "method": "Plane-wave PAW DFT in our DFT code, with static nuclei, in a neutral periodic cell of 48 formula units, Ga40Gd8N48. Structures were searched with the learned potential PET-MAD, which also proposed the steps, and relaxed on r²SCAN+rVV10's forces at the k-point (¼, ¼, ¼). Values in r²SCAN, PBEsol and LDA are each relaxed again in that functional, on its own lattice, and HSE06's are single points on the r²SCAN+rVV10 structures. Energies, gaps and charges are taken on four k-points that include Γ, after a search for lower electronic states, which also tries spin in the main method, and in the others if the gap is narrow. A gap is between the last filled and the first empty level there, a defect's included. The smooth cutoff is centred at 570 eV, or 510 eV in HSE06. The film is a bulk cell with no surfaces, whose plane is held at this strain from the same composition's stress-free wurtzite phase (positive is tensile). Its height is free. The cations are in one fixed quasi-random arrangement. The 4f shell of Gd is held in the core. Coordinations are Hoppe's effective ones, with their weighted bond lengths. The layered structure is the wurtzite's own cell, relaxed with each column's mean buckling held at zero, so it needn't be a minimum. Two cells' levels are lined up by the mean electrostatic potential at their N atoms. There is no vibrational, surface or interface energy.", "known_errors": ["The checks against measurements give mean differences, for r²SCAN+rVV10 unless another method is named. Our marks were set beforehand. A value's is in brackets, and changes between compositions or stresses have to be within 50% of their size, with 80% going the right way.", "The lattice constant a, against AlScN and GaScN films: 0.8% off on 13 values (mark 1%); the changes are 31% off; 9 of 9 go the right way. This met our marks.", "The ratio c/a, against AlScN, AlBN, GaScN and ZnMgO films: 0.9% off on 20 values (mark 1.5%); the changes are 33% off; 12 of 12 go the right way. This met our marks.", "The HSE06 gap, against AlScN, AlBN, AlYN and ZnMgO films: 12% off on 13 values (mark 10%); the changes are 39% off; 7 of 8 go the right way. This missed our marks.", "The dopant's share past which rock salt is lower than wurtzite, against where it first appears in films: 33% off on 4 values (mark 25%). This missed our marks. It's 49% against 35 to 40% in AlScN, 37% against 58% in ZnMgO, and 19% against 30% in AlCrN.", "Other dopants weren't checked, nor the effects of vacancies or strain.", "VASP's r²SCAN+rVV10 differs by 1% on 7 energies (of 339 meV per formula unit on average).", "In undoped crystals, on 33 energies (of 350 meV per formula unit on average), the differences from the RPA are 3% for r²SCAN+rVV10, 5% for r²SCAN, 9% for PBEsol, 6% for LDA and 4% for HSE06.", "A doped cell's stress-free phases are searched twice, the second time harder. So a lower form may remain.", "Another quasi-random arrangement of the dopants changed 36 energies between phases by 5% on average, and 27 meV per formula unit at most."], "energy_over_the_wurtzite_phase_meV_per_formula_unit": {"layered hexagonal (held flat)": {"r²SCAN+rVV10": 533.3, "r²SCAN": 507.4, "PBEsol": 501.2, "LDA": 531.9, "HSE06": 512.1, "methods_agree_on_the_sign": "yes"}}, "lowest_of_these": {"r²SCAN+rVV10": "wurtzite", "r²SCAN": "wurtzite", "PBEsol": "wurtzite", "LDA": "wurtzite", "HSE06": "wurtzite"}, "changes": {"from": "GaN with Gd on 16.7% of the cation sites, as a (0001) film at 0% biaxial strain", "the layered hexagonal (held flat) phase's energy over the wurtzite phase's, in meV per formula unit": {"r²SCAN+rVV10": 74.0, "r²SCAN": 57.2, "PBEsol": 68.9, "LDA": 76.5, "HSE06": 53.6, "methods_agree_on_the_sign": "yes"}, "the wurtzite phase's gap, in eV": {"r²SCAN+rVV10": 0.03, "r²SCAN": 0.04, "PBEsol": 0.03, "LDA": 0.03, "HSE06": 0.04, "methods_agree_on_the_sign": "too close to tell"}, "the wurtzite phase's last filled and first empty levels, in eV": {"HSE06": [0.06, 0.1]}}, "phases": {"wurtzite": {"search": "PET-MAD relaxed 17 starts, of which 17 kept this phase, and r²SCAN+rVV10 refined 1.", "r²SCAN+rVV10": {"a_A": 3.224, "c_A": 5.349, "c_over_a": 1.659, "mean_u": 0.3745, "least_and_most_buckling_of_a_column_A": [0.35, 0.78], "volume_per_cation_site_A3": 24.08, "by_element": {"Ga": {"coordination": 4.0, "bond_A": 1.944, "bader_charge_e": 1.64}, "Gd": {"coordination": 4.0, "bond_A": 2.226, "bader_charge_e": 1.89}, "N": {"coordination": 3.7, "bond_A": 1.961, "bader_charge_e": -1.68}}, "mean_stress_in_the_plane_GPa": -6.9}, "r²SCAN": {"a_A": 3.232, "c_A": 5.36}, "PBEsol": {"a_A": 3.227, "c_A": 5.354}, "LDA": {"a_A": 3.197, "c_A": 5.307}, "gap_eV": {"r²SCAN+rVV10": 2.25, "r²SCAN": 2.26, "PBEsol": 1.8, "LDA": 1.98, "HSE06": 3.13}}, "layered hexagonal (held flat)": {"r²SCAN+rVV10": {"a_A": 3.224, "c_A": 5.765, "c_over_a": 1.788, "mean_u": 0.5, "least_and_most_buckling_of_a_column_A": [0.0, 0.0], "volume_per_cation_site_A3": 25.95, "by_element": {"Ga": {"coordination": 3.2, "bond_A": 1.859, "bader_charge_e": 1.62}, "Gd": {"coordination": 4.2, "bond_A": 2.243, "bader_charge_e": 1.93}, "N": {"coordination": 2.9, "bond_A": 1.875, "bader_charge_e": -1.67}}, "mean_stress_in_the_plane_GPa": -12.8}, "r²SCAN": {"a_A": 3.232, "c_A": 5.888}, "PBEsol": {"a_A": 3.227, "c_A": 5.785}, "LDA": {"a_A": 3.197, "c_A": 5.695}, "gap_eV": {"r²SCAN+rVV10": 1.75, "r²SCAN": 1.71, "PBEsol": 1.35, "LDA": 1.5, "HSE06": 2.59}, "last_filled_and_first_empty_levels'_shifts_from_the_wurtzite_phase_eV": {"HSE06": [0.15, -0.39]}}}, "r²SCAN+rVV10_structure_of_the_wurtzite_phase": {"cell_A": [[9.673, 0.0, 0.0], [0.0, 11.169, 0.0], [0.0, 0.0, 10.698]], "fractional_positions": {"Ga": "0.0013 0.0008 0.9982; 0.1616 0.2472 0.9967; 0.9965 0.1624 0.2456; 0.1620 0.4083 0.2448; 0.9935 0.9997 0.4983; 0.1542 0.2506 0.4955; 0.9967 0.1662 0.7479; 0.1637 0.4090 0.7531; 0.0073 0.5040 0.9945; 0.1574 0.7554 0.0034; 0.0022 0.6747 0.2477; 0.1588 0.9264 0.2459; 0.9948 0.5012 0.5075; 0.1550 0.7566 0.4989; 0.9967 0.6677 0.7486; 0.1552 0.9203 0.7538; 0.3280 0.9995 0.9991; 0.4978 0.2519 0.0057; 0.3283 0.1743 0.2429; 0.5102 0.4021 0.2469; 0.5067 0.2452 0.4907; 0.3275 0.1591 0.7518; 0.3285 0.4905 0.0156; 0.4990 0.7516 0.9984; 0.5011 0.9272 0.2529; 0.5071 0.7533 0.5106; 0.5007 0.9197 0.7506; 0.8326 0.2535 0.9906; 0.6709 0.1612 0.2551; 0.6749 0.9962 0.4991; 0.8335 0.2490 0.5062; 0.6681 0.1614 0.7398; 0.8414 0.4190 0.7518; 0.6668 0.5017 0.9999; 0.8422 0.7500 0.9941; 0.8409 0.9190 0.2537; 0.6749 0.4999 0.5129; 0.8356 0.7487 0.5078; 0.6751 0.6723 0.7521; 0.8401 0.9150 0.7455", "Gd": "0.3326 0.0074 0.4976; 0.5103 0.3962 0.7576; 0.3267 0.6716 0.2378; 0.3304 0.4886 0.4849; 0.3261 0.6716 0.7596; 0.6684 0.0051 0.9992; 0.8470 0.4117 0.2538; 0.6698 0.6762 0.2554", "N": "0.9969 0.0042 0.1819; 0.1573 0.2462 0.1796; 0.9931 0.1632 0.4332; 0.1303 0.4063 0.4236; 0.9975 0.0052 0.6826; 0.1630 0.2451 0.6840; 0.9971 0.1655 0.9318; 0.1667 0.4119 0.9377; 0.0263 0.5171 0.1739; 0.1457 0.7706 0.1804; 0.9958 0.6635 0.4349; 0.1453 0.9145 0.4261; 0.0060 0.5008 0.6916; 0.1420 0.7638 0.6796; 0.0042 0.6659 0.9307; 0.1639 0.9184 0.9381; 0.3306 0.0065 0.1901; 0.5054 0.2375 0.1868; 0.3282 0.1970 0.4222; 0.5328 0.4060 0.4311; 0.3259 0.9935 0.7057; 0.4944 0.2142 0.6678; 0.3322 0.1680 0.9383; 0.4957 0.4186 0.9626; 0.3367 0.4715 0.2009; 0.5018 0.7774 0.1729; 0.3322 0.6871 0.4552; 0.5197 0.9098 0.4336; 0.3238 0.4862 0.6914; 0.5180 0.7594 0.6902; 0.3269 0.6607 0.9768; 0.4810 0.9096 0.9298; 0.6724 0.9986 0.2077; 0.8304 0.2295 0.1722; 0.6737 0.1620 0.4387; 0.8338 0.4151 0.4631; 0.6723 0.9961 0.6886; 0.8326 0.2515 0.6894; 0.6608 0.1927 0.9189; 0.8381 0.4214 0.9392; 0.6583 0.4939 0.1779; 0.8518 0.7626 0.1751; 0.6690 0.6641 0.4637; 0.8356 0.9109 0.4391; 0.6845 0.5095 0.6942; 0.8374 0.7516 0.6893; 0.6686 0.6693 0.9394; 0.8523 0.9093 0.9258"}}, "run_times": ["one phase's search with PET-MAD, and its r²SCAN+rVV10 relaxations in our DFT code (96 atoms): 172 s on 4 vCPUs (AMD EPYC).", "one phase's search with PET-MAD, and its r²SCAN+rVV10 relaxations in our DFT code (96 atoms): 136 s on 8 vCPUs (AMD EPYC).", "one phase's r²SCAN+rVV10 relaxations in our DFT code as a clamped film, with starts and steps from PET-MAD (96 atoms): 175 s on 8 vCPUs (Intel Xeon).", "one route's r²SCAN+rVV10 relaxations and elastic bands in our DFT code, with starts and steps from PET-MAD (96 atoms): 1,882 s on 8 vCPUs (Intel Xeon).", "r²SCAN+rVV10 single points in our DFT code, with a search for lower electronic states and Bader charges (96 atoms): 947 s on 8 vCPUs (Intel Xeon).", "the phases, bands and saddle relaxed again in r²SCAN, in our DFT code, with steps from PET-MAD (96 atoms): 1,958 s on 8 vCPUs (Intel Xeon).", "r²SCAN single points in our DFT code, with a search for lower electronic states (96 atoms): 212 s on 8 vCPUs (AMD EPYC).", "the phases, bands and saddle relaxed again in PBEsol, in our DFT code, with steps from PET-MAD (96 atoms): 1,438 s on 8 vCPUs (Intel Xeon).", "PBEsol single points in our DFT code, with a search for lower electronic states (96 atoms): 1,347 s on 8 vCPUs (Intel Xeon).", "the phases, bands and saddle relaxed again in LDA, in our DFT code, with steps from PET-MAD (96 atoms): 1,669 s on 8 vCPUs (Intel Xeon).", "LDA single points in our DFT code, with a search for lower electronic states (96 atoms): 344 s on 8 vCPUs (Intel Xeon).", "HSE06 single points in our DFT code, with a search for lower electronic states (96 atoms): 32 s on one H100."]}